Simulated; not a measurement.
{"formula": "CsTbS2", "space_group": "R-3m", "property": "Seebeck coefficient against doping and temperature", "of": {"carriers": "electrons"}, "method": {"name": "Boltzmann equation at a constant relaxation time, on HSE06's bands without spin–orbit coupling, as our own script fitted them to its levels and r²SCAN's", "program": "Our DFT code and BoltzTraP2 26.3.1", "known_error": "In our only tests with gaps over 1 eV in r²SCAN, on three oxides and TiCoSb, whose gaps reach 2.2 eV, it fell short of all 14 measured coefficients, typically by a third. Those tests were with spin–orbit coupling. Our checks add no k-points between the lines that a note describes, so a value can occasionally be off by several times what they show, above all where many bands cross near an edge, as in a supercell."}, "notes": ["Each mass is that of one parabolic band with as many electrons and the same conductivity or Seebeck coefficient.", "The values without an axis are for grains of all orientations side by side.", "While one sign of carrier conducts, the coefficient depends on how the relaxation time changes with energy, and not on its length. The second set of values has scattering in proportion to the density of states, which in doped crystals missed measurements by more, nearly always falling short, and sometimes had the wrong sign.", "The highest power factor is sought among the dopings of 10¹⁷ to 10²¹ per cm³ that give the coefficient the carriers' own sign, and leave the Fermi level within 0.5 eV of the gap.", "Doping only moves the Fermi level in the static crystal's bands, which is crude at 10²¹ per cm³. Phonon drag and polarons are left out, and whether the crystal can be so doped or so heated isn't calculated.", "The remaining notes are on the crystal's structure and ground state.", "Tb is calculated as trivalent, with its 4f electrons held in the core, so their moment and levels are left out. Its PAW file is pslibrary's, regenerated with an added f projector that was set by agreement with VASP.", "The gap in r²SCAN+rVV10 is usually too narrow, but the 4f levels that are left out, above all Pr's and Tb's, can really lie inside a wide gap, and make the real one narrower still."], "caution": "Some of these results are doubtful; see the notes after them.", "structure": {"cell": {"a": 4.073, "c": 24.077}, "sites": [["Cs", "3a", 0, 0, 0], ["Tb", "3b", 0, 0, 0.5], ["S", "6c", 0, 0, 0.2279]], "relaxed_in": "r²SCAN+rVV10", "starting_structure": "a calculated one from the Materials Project"}, "values": {"net_doping_per_cm3": [1e+18, 1e+19, 1e+20, 1e+21], "seebeck_coefficient_microvolt_per_K": {"300 K": [-510, -314, -136, -35], "600 K": [-601, -403, -212, -69], "900 K": [-654, -456, -262, -99]}, "seebeck_coefficient_with_scattering_by_density_of_states_microvolt_per_K": {"300 K": [-465, -270, -101, -20], "600 K": [-553, -356, -169, -40], "900 K": [-604, -407, -215, -61]}, "seebeck_coefficient_by_axis_microvolt_per_K": {"a": {"300 K": [-510, -314, -136, -36], "600 K": [-601, -404, -213, -70], "900 K": [-655, -458, -264, -101]}, "c": {"300 K": [-509, -313, -135, -34], "600 K": [-598, -401, -210, -65], "900 K": [-650, -452, -258, -91]}}, "conductivity_over_relaxation_time_1e18_per_ohm_m_s": {"300 K": [0.06, 0.6, 6.0, 54], "600 K": [0.059, 0.59, 5.8, 54], "900 K": [0.057, 0.57, 5.7, 53]}, "conductivity_over_relaxation_time_by_axis_1e18_per_ohm_m_s": {"a": {"300 K": [0.065, 0.65, 6.5, 60], "600 K": [0.064, 0.64, 6.3, 60], "900 K": [0.063, 0.62, 6.2, 59]}, "c": {"300 K": [0.05, 0.5, 4.9, 43], "600 K": [0.048, 0.48, 4.8, 43], "900 K": [0.047, 0.46, 4.6, 41]}}, "fermi_level_above_the_conduction_band_bottom_eV": {"300 K": [-0.09, -0.03, 0.06, 0.3], "600 K": [-0.23, -0.11, 0.03, 0.29], "900 K": [-0.4, -0.22, -0.02, 0.28]}, "conductivity_mass_in_electron_masses": {"300 K": [0.47, 0.47, 0.47, 0.52], "600 K": [0.48, 0.48, 0.48, 0.52], "900 K": [0.49, 0.49, 0.5, 0.53]}, "seebeck_mass_in_electron_masses": {"300 K": [1.1, 1.1, 1.1, 1.2], "600 K": [1.1, 1.1, 1.2, 1.2], "900 K": [1.2, 1.2, 1.2, 1.2]}, "highest_power_factor_over_relaxation_time_1e10_W_per_m_K2_s": {"300 K": 11, "600 K": 30, "900 K": 54}, "doping_at_that_power_factor_per_cm3": {"300 K": 1e+20, "600 K": 3e+20, "900 K": 5e+20}, "seebeck_coefficient_at_that_power_factor_microvolt_per_K": {"300 K": -131, "600 K": -135, "900 K": -138}, "gap_of_these_bands_eV": 2.99}, "ground_state": {"method": "r²SCAN+rVV10", "program": "our DFT code", "energy_above_hull_meV_per_atom": 0, "magnetic_order_without_4f_moments": "none"}, "notes_on_the_results": {"notes": ["The bands are r²SCAN's, corrected by a fit to HSE06's own levels at 56 k-points. Near the edges the fit misses a point that is left out of it by about 1 meV, on average.", "The bands have a gap of 2.99 eV, against a gap of 2.45 eV in r²SCAN. The 4f electrons of Tb are held in the core. That leaves out their moments, which would scatter the carriers, and their levels, which may lie in the gap and trap them.", "Within 0.3 eV of their bottom, the conduction bands have minima at the zone-boundary point k = (0, 0.5, 1) (3 valleys). Here k is in the reciprocal axes of the conventional cell. Valleys with a barrier of under 15 meV between them count as one. Where two bands cross, the interpolation can make the crossing look like a valley.", "These bands leave out spin–orbit coupling, which our DFT code can't give with the PAW files that we made to hold 4f in the core. It would change the coefficient wherever it splits or moves a band's edge. In VASP's r²SCAN, the bands have a gap of 2.41 eV with it, and a gap of 2.47 eV without.", "The sums count the calculated bands' states within 1.2 eV of the band edges, with BoltzTraP2's limit on the Fermi function's argument (fd._FD_XMAX) set to 60. For the second set, our script finds the mean squared velocity at each energy in bins of 0.005 meV, on up to eight randomly shifted k-meshes.", "BoltzTraP2 interpolated the bands from 1,266 k-points that symmetry leaves distinct, and misses further points near the edges by about 1 meV. The crystal's lattice planes lie up to 8.0 Å apart, so each k-point near a band edge was put on a line of 16 across the zone, at right angles to those planes. As a check, the sums were repeated with lines of half as many, and with a Fourier series that is smoother from one line to the next, each time with other random shifts. That changes the given tables of Seebeck coefficients and conductivities by 1% or less, with a coefficient's size taken as at least 86 μV/K and at most 500."]}, "run_times": {"this_property": ["Our DFT code, r²SCAN single point, 2 runs (4 atoms): 8 s (100 k-points) and 13 s (392 k-points) on 4 vCPUs (Intel Xeon).", "Our DFT code, r²SCAN single point with band energies, 6 runs (4 atoms, 100 k-points): from 9 s (bands at 8 k-points) to 23 s (bands at 141 k-points) on 4 vCPUs (Intel Xeon), summing to 87 s.", "Gaussian-process model of a hybrid's correction to the bands, 3 runs: 1 s each on 4 vCPUs (AMD EPYC), summing to 3 s.", "Our DFT code, HSE06 single point with band energies, 2 runs (4 atoms, 49 k-points, light settings): 51 s (bands at 20 k-points) and 71 s (bands at 28 k-points) on 16 vCPUs (Intel Xeon).", "Our DFT code, r²SCAN single point with band energies, 5 runs (4 atoms, 100 k-points, bands at 201 k-points): 14 to 19 s each on 16 vCPUs (Intel Xeon), summing to 79 s.", "BoltzTraP2, band interpolation and Boltzmann transport, 3 runs (4 atoms, 4 bands): from 11 s (642 irreducible k-points) to 15 s (1,266 irreducible k-points) on 4 vCPUs (AMD EPYC), summing to 37 s.", "BoltzTraP2, band interpolation and search for valleys (4 atoms, 4 bands, 267 irreducible k-points): 4 s on 4 vCPUs (AMD EPYC).", "Together these used 64 vCPU-minutes."]}}